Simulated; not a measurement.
{"formula": "Mg2Pd8Pt3", "space_group": "P-1", "property": "relaxed structure and formation energy", "method": {"name": "r²SCAN", "program": "dft", "known_error": "On alloys and other crystals with few anions or none in our tests, it missed measured formation enthalpies by 0.05 eV per atom and volumes by 1.5% on average. Its competing phases and elements may have used any of our builds. Put on one zero, their energies agreed within 0.13 meV per atom in nine of ten, but about one magnetic run in fifty ended in another state."}, "notes": ["A learned potential took the relaxation's first steps, and DFT finished it. No distortion of lower symmetry was looked for, except any that an order of spins or orbitals brings, so the crystal may be unstable against one.", "The values with spin–orbit coupling rest on a further run, with no atom moved. All the others leave it out.", "The hull is built from a list of measured and predicted phases of these elements, in the same method. Most of those were relaxed by a learned potential and then loosely by DFT, which in a few left the potential's cell as it was.", "In our tests the cohesive energies of 22 transition metals missed by 0.4 eV per atom on average, and a compound carries its elements' errors in proportion.", "The states at the Fermi level are averaged over about 0.1 eV.", "A label such as Pd1 counts that element's sites, in the structure's order.", "The formation energy is relative to hcp Mg, fcc Pd (ferromagnetic in r²SCAN, unlike the real metal; the moments lower that metal by about 10 meV per Pd atom) and fcc Pt.", "Our list of phases has no other structure of this formula, so none was compared.", "This is the lowest state found from 11 collinear starts."], "values": {"formation_energy_eV_per_atom": -0.328, "energy_above_hull_meV_per_atom": 32, "cohesive_energy_eV_per_atom": 4.43, "band_gap_eV": 0.0, "states_at_fermi_level_per_eV_per_atom": 1.23, "unenhanced_sommerfeld_coefficient_mJ_per_K2_per_mol_of_atoms": 2.9, "density_g_per_cm3": 12.55, "volume_Å3_per_atom": 15.12, "magnetic_order": "none", "formation_energy_with_spin_orbit_eV_per_atom": -0.325, "band_gap_with_spin_orbit_eV": 0.0, "states_at_fermi_level_with_spin_orbit_per_eV_per_atom": 1.19, "dimensions_of_bonding": 3, "is_polar": false, "nearest_neighbours_Å": {"Pd–Pd": 2.74, "Mg–Pd": 2.75, "Pt–Pt": 2.75, "Pd–Pt": 2.76}, "neighbours": {"Mg": "9 Pd at 2.75 to 2.83 Å and 3 Pt (1 at 2.77, 1 at 2.80 and 1 at 2.81 Å) [cuboctahedron]", "Pd1": "8 Pd at 2.74 to 2.78 Å, 2 Mg at 2.75 and 2.83 Å and 2 Pt at 2.80 Å [cuboctahedron]", "Pd2": "5 Pd at 2.76 to 2.80 Å, 3 Mg (1 at 2.76 and 2 at 2.77 Å) and 4 Pt (1 at 2.76, 1 at 2.77 and 2 at 2.78 Å) [cuboctahedron]", "Pd3": "9 Pd at 2.74 to 2.80 Å, 2 Mg at 2.76 and 2.79 Å and 1 Pt at 2.77 Å [cuboctahedron]", "Pd4": "3 Pt (2 at 2.76 and 1 at 2.79 Å), 2 Mg at 2.76 and 2.77 Å and 7 Pd at 2.76 to 2.80 Å [cuboctahedron]", "Pt1": "4 Pt (2 at 2.75 and 2 at 2.76 Å), 2 Mg at 2.77 Å and 6 Pd (2 at 2.78, 2 at 2.79 and 2 at 2.80 Å) [cuboctahedron]", "Pt2": "3 Pt (1 at 2.75 and 2 at 2.76 Å), 7 Pd at 2.76 to 2.80 Å and 2 Mg at 2.80 and 2.81 Å [cuboctahedron]"}, "shortest_distances_of_other_pairs_Å": {"Mg–Mg": 3.95}, "lowest_mixture_of_other_formulas": [{"formula": "MgPd6Pt", "space_group": "Fm-3m", "share_of_atoms": 0.692, "formation_energy_eV_per_atom": -0.291, "structure_is_by_analogy": true}, {"formula": "MgPt3", "space_group": "Pm-3m", "share_of_atoms": 0.192, "formation_energy_eV_per_atom": -0.625, "structure_is_from": "the Materials Project"}, {"formula": "MgPd5", "space_group": "Cmmm", "share_of_atoms": 0.115, "formation_energy_eV_per_atom": -0.334, "structure_is_from": "Alexandria"}], "energy_above_that_mixture_meV_per_atom": 32}, "structure": {"cell": {"a": 4.775, "b": 6.239, "c": 7.315, "alpha": 94.76, "beta": 108.27, "gamma": 105.1}, "sites": [["Mg", "2i", 0.1541, 0.3085, 0.7693], ["Pd", "2i", 0.082, 0.1581, 0.3881], ["Pd", "2i", 0.2299, 0.4596, 0.1526], ["Pd", "2i", 0.3085, 0.6172, 0.5402], ["Pd", "2i", 0.4631, 0.9222, 0.3076], ["Pt", "1a", 0, 0, 0], ["Pt", "2i", 0.3845, 0.7723, 0.9235]], "relaxed_in": "r²SCAN", "before_relaxation": {"source": "a calculated one from the Alexandria database", "space_group": "P-1", "cell": {"a": 4.821, "b": 6.294, "c": 7.378, "alpha": 94.79, "beta": 108.29, "gamma": 105.06}, "sites": [["Mg", "2i", 0.1531, 0.3079, 0.7689], ["Pd", "2i", 0.0819, 0.1582, 0.3879], ["Pd", "2i", 0.231, 0.4603, 0.1522], ["Pd", "2i", 0.3085, 0.6173, 0.5403], ["Pd", "2i", 0.4632, 0.9225, 0.3074], ["Pt", "1a", 0, 0, 0], ["Pt", "2i", 0.3838, 0.7723, 0.9232]]}}, "notes_on_the_results": {"notes": ["The relaxed crystal is itself among the listed phases, one from Alexandria."]}, "run_times": {"relaxation_and_ground_state": ["The learned potential PET-MAD, first guess at the structure, which DFT may not use (13 atoms): 11 s on 4 vCPUs (AMD EPYC).", "r²SCAN single point, 26 runs: from 11 s (13 atoms, 60 k-points, spin-polarised) to 2.4 min (13 atoms, 528 k-points, spin-polarised) on 16 vCPUs, summing to 17 min.", "r²SCAN relaxation, 2 runs (13 atoms, 224 k-points, spin-polarised, 5 steps): 66 to 72 s each on 16 vCPUs (AMD EPYC).", "r²SCAN single point with band energies (13 atoms, 240 k-points, bands at 594 k-points): 30 s on 16 vCPUs (AMD EPYC).", "r²SCAN single point with density of states (13 atoms, 112 k-points, 896-point k-mesh for the density of states): 17 s on 16 vCPUs (AMD EPYC).", "r²SCAN+SOC single point with density of states (13 atoms, 112 k-points, 896-point k-mesh for the density of states): 1.7 min on 16 vCPUs (AMD EPYC).", "Together these used 5.7 vCPU-hours."]}}